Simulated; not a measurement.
{"formula": "Li5CrCl8", "space_group": "Cmmm", "property": "lattice thermal conductivity", "of": {"temperature_K": 600}, "method": {"name": "the phonons' Boltzmann equation with three-phonon, four-phonon and isotope scattering but none by spins, and wave-like tunnelling between branches, on forces from r²SCAN+U", "program": "The DFT code, phono3py 4.13 and FourPhonon 1.3, with our own scripts for the force constants", "known_error": "In our tests near 300 K, some in PBEsol, crystals that were too anharmonic for this method or had imaginary modes came out at 0.3 to 4 times the measured value."}, "notes": ["The crystal is taken as perfectly ordered, and any mixing of its elements on one kind of site, as in a solid solution, would usually lower the conductivity, and greatly if their masses differ widely.", "The forces are those of the ferromagnetic state that was calculated, at 0 K. Heat that the spins carry is left out, and so is their scattering of phonons. That scattering would lower the lattice's part, above all where the spins are disordered. In our test at 300 K, MnF₂, MnO and MnTe, and NiO and Fe₂O₃ with a U, came out at 0.7 to 1.4 times their measured conductivities, but Cr₂O₃ at 3.4 times.", "An element's sites are numbered in the order in which the structure lists them.", "Wavevectors q are in the reciprocal axes of the conventional cell.", "The remaining notes are on the crystal's structure and ground state.", "In our tests on five chlorides and bromides, the gap in r²SCAN with a U was up to 1.5 eV too narrow.", "r²SCAN+U can choose the wrong magnetic order, or give one to a crystal that really has none."], "caution": "Some of these results are doubtful; see the notes after them.", "values": {"conductivity_W_per_m_K": null}, "structure": {"cell": {"a": 7.239, "b": 10.158, "c": 7.229}, "sites": [["Li", "2a", 0, 0, 0], ["Li", "8m", 0.25, 0.25, 0.233], ["Cr", "2d", 0, 0, 0.5], ["Cl", "4i", 0, 0.2482, 0], ["Cl", "4j", 0, 0.233, 0.5], ["Cl", "8o", 0.2303, 0, 0.2683]], "relaxed_in": "r²SCAN+U (U = 1 eV on Cr)", "starting_structure": "a calculated one from the Materials Project"}, "ground_state": {"method": "r²SCAN+U", "program": "dft", "energy_above_hull_meV_per_atom": 0, "magnetic_order": "ferromagnetic", "kind_of_order_is_decided_in_this_method": false}, "notes_on_the_results": {"notes": ["The conductivity isn't settled, since in displacements as large as thermal motion's at 600 K the cubic forces are 30.7% of the harmonic ones, and we trust force constants of the lattice at rest only up to 30%. The fitted force constants give no imaginary phonon.", "Its phonons' widths are on average 30.0% of their frequencies, counting none as over 100%, where we trust this perturbation theory only up to 8%. Without four-phonon scattering, whose calculated rates are unsure once they are so high, the mean width would be 11.1%. The solution itself came to 0.75 W/(m K), as a mean over directions. That and the figures below may be far off, and count as no values. In our tests, crystals that were too anharmonic mostly came out at 0.4 to 0.9 times their measured conductivities, but CuI at 4 times. The force constants were fitted to the forces in 100 randomly displaced supercells, with Born charges found by perturbation theory with PBEsol+U, on the crystal as relaxed in that, with a U of 2.8 eV on Cr.", "By direction, the solution came to 0.67 W/(m K) along a, 0.66 along b and 0.91 along c.", "The heat capacity is 2.13 MJ/(m³ K). In displacements as large as classical thermal motion's, the cubic forces are 31% of the harmonic ones. The strongest bonds set that figure, which says little of a loosely held atom. Over all the modes, most of which carry little heat, the phonons' widths are on average 30.0% of their frequencies, and would be 11.1% without four-phonon scattering. Four-phonon collisions make 25% of the scattering of those that carry the heat.", "Half of the heat is carried by phonons below 54 cm⁻¹, and nine tenths below 153, in a spectrum that reaches 396. Half is carried by free paths of over 2.8 nm, in modes that hold 1.2% of the heat capacity. Half is carried by phonons that are faster than 2.4 km/s, and half by those that live longer than 1.2 ps. These medians follow whichever modes still carry the heat, so more scattering can raise them.", "By frequency, in steps of 50 cm⁻¹ from zero, the shares of the heat are 45, 36, 8, 5, 1 and 1%, with 4% above 300. By branch, counted from the lowest at each wavevector, the first 6 carry 17, 34, 24, 4, 2 and 1%, and the other 36 together 18%.", "These are the 8 modes with the largest shares of the heat on this mesh of 490 wavevectors, each with its number of equivalent wavevectors, its frequency, speed and lifetime, and their joint share: branch 2 at q = (1/7, 0, 1/7), ×4, 27 cm⁻¹, 2.7 km/s, 8.5 ps, 3.4%; branch 2 at q = (1/7, 1/5, 1/7), ×8, 33 cm⁻¹, 2.8 km/s, 4.5 ps, 3.3%; branch 3 at q = (1/7, 1/5, 0), ×4, 41 cm⁻¹, 4.2 km/s, 2.7 ps, 2.5%; branch 3 at q = (1/7, 0, 0), ×2, 28 cm⁻¹, 4.0 km/s, 4.5 ps, 2.2%; branch 3 at q = (0, 0, 1/7), ×2, 33 cm⁻¹, 4.8 km/s, 3.0 ps, 2.1%; branch 2 at q = (0, 0, 1/7), ×2, 19 cm⁻¹, 2.9 km/s, 8.1 ps, 2.1%; branch 3 at q = (0, 1/5, 1/7), ×4, 43 cm⁻¹, 4.4 km/s, 1.9 ps, 2.0%; branch 3 at q = (1/7, 1/5, 1/7), ×8, 49 cm⁻¹, 3.8 km/s, 1.3 ps, 1.8%. The modes nearest Γ also stand for the longer waves that the mesh misses, so their shares, and those of the lowest frequencies, depend on the mesh. The four-phonon rates are sampled at random, so the lifetime and share of a mode that is scattered mostly that way can be far off.", "It would be 20% higher without four-phonon scattering, the same with one isotope of each element, and the same by relaxation times, which treat every collision as resisting the flow. Tunnelling between modes gives 50% of it, or 0.37 W/(m K), which is left out of the shares of the heat above. Our own correction for the longest sound waves, which phono3py's mesh samples poorly, gives 6% of the conductivity. In grains of 100 nm, whose walls scatter every phonon, it is 0.73 W/(m K), or 97% as much. That includes 0.37 W/(m K) of tunnelling, which was calculated again with the walls' scattering added to the modes' widths. Of the heat in those grains, tunnelling aside, half is carried below 57 cm⁻¹ and nine tenths below 157, and the lowest three branches carry 74%. With tunnelling, the conductivity within such a grain is 0.65 W/(m K) along a, 0.64 along b and 0.88 along c. Tunnelling isn't calculated again for the mean values without four-phonon scattering and with one isotope of each element, but is held at 0.37 W/(m K).", "By the fitted force constants, the lowest optical mode at Γ is 90 cm⁻¹, moving the atoms mostly along a, with 75% of its kinetic energy on Cl (51% on Cl1 and 16% on Cl2) and 17% on Li (17% on Li2); and the lowest mode of the waves that double the cell, at q = (1/2, 1/2, 0), is 47 cm⁻¹, with 75% of its kinetic energy on Cl (43% on Cl3 and 18% on Cl2) and 19% on Cr. A mode can be low because its atoms are heavy, so these shares needn't show which atom is held most loosely.", "At 600 K its phonons are strongly damped. Heat then also shifts their frequencies, which is left out, and can change the value by a third or more.", "A separate calculation of its harmonic spectrum, by frozen waves, found no imaginary mode at its own wavevectors.", "The remaining notes are on the crystal's structure and ground state.", "The magnetic order is undecided, since the lowest states are too close to rank with confidence.", "The gap depends on the order: in r²SCAN+U and on the same k-points, another state, with opposed spins and no net moment, has a gap that is 0.07 eV wider."]}, "run_times": {"this_property": ["Drawing of randomly displaced supercells: 2 s on 4 vCPUs (Intel Xeon).", "r²SCAN+U single point, 104 runs (spin-polarised): from 8 s (42 atoms, 2×2×2 k-mesh) to 35 s (70 atoms, 2×2×2 k-mesh) on 16 vCPUs (AMD EPYC), summing to 29 min.", "PBEsol+U single point, 2 runs (14 atoms, spin-polarised): 10 s (48 k-points) and 23 s (144 k-points) on 4 vCPUs (AMD EPYC).", "PBEsol+U relaxation (14 atoms, 48 k-points, spin-polarised, 6 steps): 21 s on 4 vCPUs (AMD EPYC).", "PBEsol+U single point with band energies, 2 runs (14 atoms, 144 k-points, spin-polarised): 11 s (bands at 32 k-points) and 13 s (bands at 56 k-points) on 16 vCPUs (AMD EPYC).", "PBEsol+U single point with band energies (14 atoms, 144 k-points, bands at 10 k-points, spin-polarised): 22 s on 4 vCPUs (AMD EPYC).", "PBEsol+U DFPT permittivity and Born charges with their ground state (14 atoms, 60 k-points, 160-point k-mesh for the field's response in a reduced basis, 400-point k-mesh for the sum of the electric susceptibility, spin-polarised): 2.0 min on 16 vCPUs (AMD EPYC).", "phono3py and FourPhonon, phonon Boltzmann transport with three-phonon scattering and randomly sampled four-phonon processes, after a fit of force constants to given forces (14 atoms, 490 three-phonon q-points): 2.7 min on 16 vCPUs (Intel Xeon).", "Together these used 9.2 vCPU-hours."]}}